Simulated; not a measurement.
{"material": "Hf0.5Zr0.5O2 with Al on 12.5% of the cation sites and compensating vacancies on 3.12% of the O sites, as a (001) film at -2% biaxial strain", "series": ["Hf0.5Zr0.5O2 with 2n Al on cation sites and n anion vacancies, in a cell of 32 formula units, as a (001) film at -2% strain: the number n changes", "Hf0.5Zr0.5O2 with 4 Al on cation sites and 2 anion vacancies, in a cell of 32 formula units, as a (001) film: the strain changes", "Fluorite oxides with 4 Al on cation sites and 2 anion vacancies, in a cell of 32 formula units, as a (001) film at -2% strain: the host changes", "Hf0.5Zr0.5O2 with 4 X on cation sites and 2 anion vacancies, in a cell of 32 formula units, as a (001) film at -2% strain: the element X changes"], "method": "Plane-wave PAW DFT in our DFT code, with static nuclei, in a neutral periodic cell of 32 formula units, Hf14Zr14Al4O62. Structures were searched with the learned potential PET-MAD, which also proposed the steps, and relaxed on r²SCAN+rVV10's forces at the k-point (¼, ¼, ¼). Values in r²SCAN, PBEsol and LDA are each relaxed again in that functional, on its own lattice, and HSE06's are single points on the r²SCAN+rVV10 structures. Energies, gaps and charges are taken on four k-points that include Γ, after a search for lower electronic states, which also tries spin in the main method, and in the others if the gap is narrow. A gap is between the last filled and the first empty level there, a defect's included. The smooth cutoff is centred at 570 eV, or 510 eV in HSE06. The film is a bulk cell with no surfaces, whose plane is held at this strain from the same composition's stress-free polar phase (positive is tensile). It can stretch and shear out of that plane. The polar phase's long axis is a, its polar and spacer layers alternate along b, and its polar axis is c. Space groups are those of the pure oxides. Each phase was tested for a plateau by relaxing its atoms further, towards 0.001 eV/Å, and then its cell if they moved, and any fall of over 0.5 meV per formula unit was kept. The cations are in one fixed quasi-random arrangement. Coordinations are Hoppe's effective ones, with their weighted bond lengths. PET-MAD tried each compensating vacancy or guest anion on each site in turn, separately in each stress-free phase. With several such vacancies that reaches only a few of their arrangements, so a phase's lowest one may lie several to tens of meV per formula unit under the one that is given. The search for the tetragonal phase leans against forms in which Hf and Zr lose their eighth bond, and of two searches for a sevenfold phase, one that keeps it whole is preferred to one that half collapses. Each rival phase is clamped to the same plane, in the lowest of the orientations that fit it best. The polar phase has the film's named orientation, and is listed again in its own lowest one, which is the fair match for its rivals. Lattices are in the first one's axes. The orientations that are tried follow the pure phase's shape and symmetry, so with dopants or vacancies an untried one can lie lower. The other methods keep the main one's orientations, which needn't be their lowest, as the functionals differ in how far they favour a denser one. A phase that wasn't found may last in an orientation that fits less well. Two cells' levels are lined up by the mean electrostatic potential at their O atoms. There is no vibrational, surface or interface energy.", "known_errors": ["The checks against measurements give mean differences, for r²SCAN+rVV10 unless another method is named. Our marks were set beforehand. A value's is in brackets, and changes between compositions or stresses have to be within 50% of their size, with 80% going the right way.", "The polar phase's lattice constants, against measured ones of HfO2 with Ce, Y or Zr and of ZrO2: 0.6% off on 16 values (mark 1%). This met our marks.", "The HSE06 gap, against a film of Hf0.5Zr0.5O2: 6% too high on 1 value (mark 10%). This met our marks.", "The tetragonal phase's energy over the monoclinic's at 0 K, against the heats of that change in hot HfO2 and ZrO2: 28% too high on 2 values (mark 30%); the change is 98% off. This missed our marks.", "Whether the dopants with which one lab found a high remanent polarisation (Y, La, Sr, Ba, Nd, Sm and Er) favour polar over monoclinic HfO2, at 6.25%, more than those with a low one (Al, Ga, In, Mg, Co and Ni): 42 of 42 pairs go the right way. This met our marks. The order within either group wasn't tested.", "Which way HfO2's phases move with more Y, Sr, Ba, Mg or Ce, against experiment: 5 of 6 go the right way. This met our marks. The wrong one is Mg's.", "Other dopants weren't checked, nor the effects of vacancies or strain.", "VASP's r²SCAN+rVV10 differs by 6% on 23 energies (of 36 meV per formula unit on average).", "In undoped crystals, on 33 energies (of 47 meV per formula unit on average), the differences from the RPA are 6% for r²SCAN+rVV10, 33% for r²SCAN, 13% for PBEsol, 35% for LDA and 50% for HSE06.", "A doped cell's stress-free phases are searched twice, the second time harder. So a lower form may remain.", "Another quasi-random arrangement of the dopants changed 84 energies between phases by 24% on average, and 28 meV per formula unit at most."], "doubts": ["Some of these results are doubtful; see the notes after them."], "energy_over_the_monoclinic_phase_meV_per_formula_unit": {"antipolar orthorhombic (Pbca)": {"r²SCAN+rVV10": 38.0, "PBEsol": 47.5, "HSE06": 58.0, "methods_agree_on_the_sign": "yes among these, but there is no value in r²SCAN and LDA"}, "tetragonal (P4₂/nmc)": {"r²SCAN+rVV10": 8.9, "PBEsol": 22.3, "HSE06": 22.1, "methods_agree_on_the_sign": "yes among these, but there is no value in r²SCAN and LDA"}, "best-oriented polar": {"r²SCAN+rVV10": 62.5, "PBEsol": 69.2, "HSE06": 74.6, "methods_agree_on_the_sign": "yes among these, but there is no value in r²SCAN and LDA"}}, "lowest_of_these": {"r²SCAN+rVV10": "monoclinic", "PBEsol": "monoclinic", "HSE06": "monoclinic"}, "phases": {"polar orthorhombic (Pca2₁)": {"search": "PET-MAD relaxed 17 starts, of which 10 kept this phase, and r²SCAN+rVV10 refined 1.", "not_found": "In r²SCAN+rVV10 it relaxed to a structure nearer to the tetragonal phase. It ended 0.38 Å rms from the pure tetragonal phase, with 2 atoms over 0.7 Å from its sites, and 16% of the way to the antipolar phase. That end lies at +29.0 meV per formula unit from the monoclinic phase."}, "monoclinic (P2₁/c)": {"search": "PET-MAD relaxed 18 starts, of which 18 kept this phase, and r²SCAN+rVV10 refined 2.", "r²SCAN+rVV10": {"a_b_c_A": [5.124, 4.897, 5.29], "angles_deg": [98.0, 88.4, 90.0], "volume_per_cation_site_A3": 32.84, "by_element": {"Al": {"coordination": 5.5, "bond_A": 1.908, "bader_charge_e": 2.6}, "Hf": {"coordination": 6.4, "bond_A": 2.097, "bader_charge_e": 2.7}, "Zr": {"coordination": 6.4, "bond_A": 2.116, "bader_charge_e": 2.67}, "O": {"coordination": 3.2, "bond_A": 2.074, "bader_charge_e": -1.38}}, "mean_stress_in_the_plane_GPa": -6.7}, "PBEsol": {"a_b_c_A": [5.113, 4.895, 5.298], "angles_deg": [98.3, 88.4, 90.0]}, "gap_eV": {"r²SCAN+rVV10": 4.3, "PBEsol": 3.75, "HSE06": 5.39}, "lowest_sites_found": [{"what": "anion vacancy", "bonded_sites": ["Al", "Hf", "Hf", "Zr"], "nearest_dopant_A": 2.2, "nearest_vacancy_A": 5.2}, {"what": "anion vacancy", "bonded_sites": ["Al", "Hf", "Zr"], "nearest_dopant_A": 2.1, "nearest_vacancy_A": 5.2}]}, "antipolar orthorhombic (Pbca)": {"search": "PET-MAD relaxed 19 starts, of which 19 kept this phase, and r²SCAN+rVV10 refined 2.", "r²SCAN+rVV10": {"a_b_c_A": [5.124, 4.897, 5.183], "angles_deg": [89.9, 88.9, 90.0], "volume_per_cation_site_A3": 32.5, "by_element": {"Al": {"coordination": 5.3, "bond_A": 1.933, "bader_charge_e": 2.59}, "Hf": {"coordination": 6.4, "bond_A": 2.115, "bader_charge_e": 2.72}, "Zr": {"coordination": 6.7, "bond_A": 2.141, "bader_charge_e": 2.68}, "O": {"coordination": 3.3, "bond_A": 2.097, "bader_charge_e": -1.39}}, "mean_stress_in_the_plane_GPa": 0.5}, "PBEsol": {"a_b_c_A": [5.113, 4.895, 5.18], "angles_deg": [90.0, 88.9, 90.0]}, "gap_eV": {"r²SCAN+rVV10": 4.17, "PBEsol": 3.69, "HSE06": 5.28}, "lowest_sites_found": [{"what": "anion vacancy", "bonded_sites": ["Al", "Hf", "Hf"], "nearest_dopant_A": 2.2, "nearest_vacancy_A": 2.8}, {"what": "anion vacancy", "bonded_sites": ["Al", "Al", "Hf", "Hf"], "nearest_dopant_A": 2.2, "nearest_vacancy_A": 2.8}]}, "tetragonal (P4₂/nmc)": {"search": "PET-MAD relaxed 18 starts, of which 17 kept this phase, and r²SCAN+rVV10 refined 2.", "r²SCAN+rVV10": {"a_b_c_A": [5.124, 4.897, 5.17], "angles_deg": [89.4, 90.2, 90.0], "volume_per_cation_site_A3": 32.43, "by_element": {"Al": {"coordination": 4.3, "bond_A": 1.818, "bader_charge_e": 2.58}, "Hf": {"coordination": 6.5, "bond_A": 2.118, "bader_charge_e": 2.73}, "Zr": {"coordination": 6.7, "bond_A": 2.143, "bader_charge_e": 2.69}, "O": {"coordination": 3.1, "bond_A": 2.078, "bader_charge_e": -1.39}}, "mean_stress_in_the_plane_GPa": -3.1, "rms_shift_from_the_pure_phase_A": 0.41, "share_of_Hf_and_Zr_with_eight_bonds_of_those_that_vacancies_allow": 0.43}, "PBEsol": {"a_b_c_A": [5.113, 4.895, 5.162], "angles_deg": [89.4, 90.2, 90.0]}, "gap_eV": {"r²SCAN+rVV10": 4.31, "PBEsol": 3.81, "HSE06": 5.45}, "lowest_sites_found": [{"what": "anion vacancy", "bonded_sites": ["Al", "Hf", "Hf", "Zr"], "nearest_dopant_A": 2.1, "nearest_vacancy_A": 3.3}, {"what": "anion vacancy", "bonded_sites": ["Al", "Al", "Hf", "Zr"], "nearest_dopant_A": 2.0, "nearest_vacancy_A": 3.3}]}, "best-oriented polar": {"search": "PET-MAD relaxed 18 starts, of which 17 kept this phase, and r²SCAN+rVV10 refined 1.", "r²SCAN+rVV10": {"a_b_c_A": [5.124, 4.897, 5.226], "angles_deg": [90.1, 90.4, 90.0], "volume_per_cation_site_A3": 32.78, "by_element": {"Al": {"coordination": 4.9, "bond_A": 1.892, "bader_charge_e": 2.59}, "Hf": {"coordination": 6.5, "bond_A": 2.119, "bader_charge_e": 2.72}, "Zr": {"coordination": 6.3, "bond_A": 2.128, "bader_charge_e": 2.68}, "O": {"coordination": 3.2, "bond_A": 2.089, "bader_charge_e": -1.39}}, "mean_stress_in_the_plane_GPa": -0.1}, "PBEsol": {"a_b_c_A": [5.113, 4.895, 5.215], "angles_deg": [90.3, 90.4, 90.0]}, "gap_eV": {"r²SCAN+rVV10": 3.8, "PBEsol": 3.38, "HSE06": 4.91}}, "non-polar orthorhombic (Pbcn)": {"not_found": "It wasn't found without stress, so it wasn't tried as a film."}}, "r²SCAN+rVV10_structure_of_the_polar_start's_end": {"cell_A": [[10.247, 0.0, 0.0], [0.0, 9.793, 0.0], [-0.041, -0.1, 10.274]], "fractional_positions": {"Al": "0.0306 0.9747 0.0195; 0.2446 0.5133 0.2912; 0.4930 0.5171 0.5353; 0.4899 0.7335 0.7698", "Hf": "0.0316 0.9907 0.5044; 0.9876 0.2486 0.7262; 0.9811 0.4899 0.4983; 0.9966 0.7391 0.2718; 0.2520 0.2747 0.5228; 0.2458 0.7357 0.5268; 0.4866 0.2847 0.2864; 0.4846 0.2793 0.7821; 0.5121 0.5305 0.0169; 0.5118 0.7346 0.2884; 0.7241 0.9787 0.7532; 0.7627 0.2139 0.9711; 0.7596 0.2240 0.4766; 0.7648 0.7507 0.0171", "Zr": "0.9888 0.2172 0.2245; 0.9892 0.4775 0.0043; 0.0045 0.7646 0.7755; 0.2558 0.0058 0.2558; 0.2804 0.9972 0.7501; 0.2601 0.2708 0.0429; 0.2401 0.5066 0.7897; 0.2416 0.7397 0.0409; 0.4950 0.0052 0.0060; 0.4933 0.0120 0.4951; 0.7205 0.9956 0.2350; 0.7552 0.4768 0.2473; 0.7503 0.4916 0.7654; 0.7626 0.7547 0.5148", "O": "0.1400 0.1119 0.1000; 0.1060 0.1279 0.3647; 0.1539 0.1372 0.6529; 0.0941 0.3660 0.1332; 0.1596 0.4051 0.4010; 0.0909 0.3922 0.6337; 0.1336 0.3473 0.8855; 0.1578 0.6256 0.1876; 0.0835 0.6469 0.4331; 0.1483 0.6412 0.6776; 0.1063 0.6236 0.9210; 0.0934 0.8678 0.1458; 0.1656 0.8770 0.3900; 0.1220 0.8795 0.6427; 0.1495 0.9098 0.8899; 0.3964 0.1481 0.1494; 0.3490 0.1374 0.3997; 0.4177 0.1355 0.6454; 0.3479 0.1396 0.8935; 0.3324 0.3939 0.1939; 0.4150 0.3812 0.4494; 0.3314 0.3685 0.6814; 0.3880 0.3941 0.9264; 0.4051 0.6531 0.1342; 0.3476 0.6291 0.3842; 0.4037 0.6311 0.6435; 0.3576 0.6471 0.8905; 0.3329 0.9113 0.0887; 0.4071 0.8953 0.3415; 0.3615 0.8903 0.5943; 0.4331 0.8915 0.8394; 0.6431 0.1271 0.1011; 0.5990 0.1275 0.3595; 0.6642 0.0879 0.5951; 0.6075 0.1302 0.8509; 0.5817 0.3966 0.1538; 0.6567 0.3723 0.3859; 0.5821 0.4274 0.6621; 0.6412 0.3783 0.9031; 0.6549 0.6321 0.1477; 0.5965 0.6281 0.4444; 0.6071 0.6403 0.8745; 0.5766 0.8758 0.1462; 0.6476 0.8755 0.3943; 0.6238 0.8088 0.6669; 0.6741 0.9040 0.9272; 0.9002 0.0906 0.0830; 0.8486 0.1138 0.3360; 0.9205 0.1411 0.5723; 0.8674 0.1113 0.8284; 0.8409 0.3460 0.1129; 0.9061 0.3600 0.3631; 0.8345 0.3632 0.6221; 0.8853 0.3654 0.8649; 0.9074 0.6011 0.1404; 0.8428 0.6140 0.3815; 0.8747 0.6192 0.6392; 0.8562 0.6177 0.8899; 0.8370 0.8412 0.1809; 0.9093 0.8613 0.4194; 0.8729 0.8802 0.6637; 0.9225 0.8565 0.9358"}}, "notes_on_the_results": {"doubts": ["In r²SCAN the stress-free polar phase wasn't kept, so it has no film.", "In LDA the stress-free polar phase wasn't kept, so it has no film.", "The cell that is listed as tetragonal is so only on average. It has distorted with the cell's own period, and only 43% of the Hf and Zr that could have eight bonds keep them. An undistorted tetragonal phase would lie higher.", "Of two searches for the stress-free polar phase, before any neutral vacancy was added, the less distorted cell was kept, which lay 25% of the way to another phase or variant. The other, at 27%, was 28 meV per formula unit lower in r²SCAN+rVV10."]}, "run_times": ["one phase's search with PET-MAD, and its r²SCAN+rVV10 relaxations in our DFT code, 5 runs (94 atoms): 1,243 to 3,350 s each on 4 vCPUs (AMD EPYC).", "one phase's search with PET-MAD, and its r²SCAN+rVV10 relaxations in our DFT code, 5 runs (94 atoms): 2,307 to 5,632 s each on 8 vCPUs (AMD EPYC).", "tighter r²SCAN+rVV10 relaxations of the phases in our DFT code, 5 runs (94 atoms): 65 to 133 s each on 8 vCPUs (AMD EPYC, AMD EPYC 9755).", "one phase's r²SCAN+rVV10 relaxations in our DFT code as a clamped film, with starts and steps from PET-MAD, 5 runs (94 atoms): 287 to 709 s each on 8 vCPUs (AMD EPYC, AMD EPYC 9755, Intel Xeon).", "r²SCAN+rVV10 single points in our DFT code, with a search for lower electronic states and Bader charges (94 atoms): 1,231 s on 8 vCPUs (AMD EPYC 9755).", "the phases, bands and saddle relaxed again in r²SCAN, in our DFT code, with steps from PET-MAD (94 atoms): 154 s on 8 vCPUs (AMD EPYC 9755).", "the phases, bands and saddle relaxed again in PBEsol, in our DFT code, with steps from PET-MAD (94 atoms): 197 s on 8 vCPUs (AMD EPYC 9755).", "tighter PBEsol relaxations of the phases in our DFT code (94 atoms): 170 s on 8 vCPUs (AMD EPYC 9755).", "PBEsol single points in our DFT code, with a search for lower electronic states (94 atoms): 109 s on 8 vCPUs (AMD EPYC 9755).", "the phases, bands and saddle relaxed again in LDA, in our DFT code, with steps from PET-MAD (94 atoms): 178 s on 8 vCPUs (AMD EPYC 9755).", "HSE06 single points in our DFT code, with a search for lower electronic states (94 atoms): 34 s on one H100."]}